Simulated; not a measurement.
{"formula": "C4H14MnN8O6", "space_group": "P-1", "property": "effective masses", "method": {"name": "r²SCAN+rVV10 without spin–orbit coupling or phonons, as the bare bands' conductivity masses, averaged over each edge's carriers at 300 K", "program": "The DFT code and BoltzTraP2 26.3.1", "known_error": "We have no test on magnets or on bands as narrow as its electrons' and holes', whose masses depend strongly on the functional, and whose real carriers often hop as small polarons."}, "notes": ["A carrier's mass is the harmonic mean over directions.", "The distance to the next band is the least at one k-point, among the states within 0.1 eV of the edge.", "A density-of-states mass is that of one band with both spins which would hold as many carriers.", "The moments are held in their order, which a real crystal may have lost at 300 K. Another order, even of nearly the same energy, can halve or double a heavy mass.", "Values are capped at 50 mₑ. A heavier mass is only rough, and the interpolation's noise can make it far too light.", "Coordinates of k are in the reciprocal axes of the conventional cell.", "The remaining notes are on the crystal's structure and ground state.", "Without a U, the gap in r²SCAN+rVV10 of a compound with moments on an open d shell can be several times too narrow.", "r²SCAN+rVV10 can choose the wrong magnetic order, or give one to a crystal that really has none."], "caution": "Some of these results are doubtful; see the notes after them.", "structure": {"cell": {"a": 6.214, "b": 7.186, "c": 7.881, "alpha": 71.02, "beta": 74.94, "gamma": 69.89}, "sites": [["Mn", "1a", 0, 0, 0], ["C", "2i", 0.1387, 0.7059, 0.3706], ["C", "2i", 0.208, 0.1317, 0.555], ["O", "2i", 0.1432, 0.1863, 0.069], ["O", "2i", 0.3572, 0.7915, 0.9362], ["O", "2i", 0.3315, 0.4672, 0.8327], ["N", "2i", 0.0473, 0.1672, 0.7042], ["N", "2i", 0.0989, 0.6667, 0.5517], ["N", "2i", 0.1232, 0.2295, 0.3997], ["N", "2i", 0.4294, 0.0067, 0.5737], ["H", "2i", 0.1466, 0.1966, 0.1912], ["H", "2i", 0.1893, 0.304, 0.9783], ["H", "2i", 0.3049, 0.6398, 0.2959], ["H", "2i", 0.2541, 0.5312, 0.7219], ["H", "2i", 0.3211, 0.5833, 0.8764], ["H", "2i", 0.4703, 0.7364, 0.0187], ["H", "2i", 0.4307, 0.8609, 0.8162]], "relaxed_in": "r²SCAN+rVV10", "starting_structure": "a measured one from the Crystallography Open Database"}, "values": {"electron_mass_mₑ": 5.9, "electron_masses_by_direction_mₑ": {"at 16° from [1−10]": 2.6, "at 20° from [110]": 14, "at 5° from c": 23}, "electron_density_of_states_mass_mₑ": 5.7, "effective_density_of_conduction_states_at_300_K_per_cm3": 3.5e+20, "conduction_bottom_at": "zone-boundary point k = (0, 0.5, 0.5)", "distance_to_the_next_conduction_band_of_its_spin_eV": 2.74, "distance_to_the_conduction_bottom_of_the_other_spin_eV": 0.02, "hole_mass_mₑ": 5.1, "hole_masses_by_direction_mₑ": {"along c": 1.7, "at 21° from [110]": "over 50", "at 13° from [1−10]": "over 50"}, "hole_density_of_states_mass_mₑ": 8.0, "effective_density_of_valence_states_at_300_K_per_cm3": 5.6e+20, "valence_top_at": "zone-boundary point k = (0.5, 0, 0)", "distance_to_the_next_valence_band_of_its_spin_eV": 0.47, "distance_to_the_valence_top_of_the_other_spin_eV": 1.59}, "ground_state": {"method": "r²SCAN+rVV10", "program": "dft", "energy_above_hull_meV_per_atom": 185, "magnetic_order": "ferromagnetic", "kind_of_order_is_decided_in_this_method": false}, "notes_on_the_results": {"notes": ["Holes, whose edge lies at the zone-boundary point k = (0.5, 0, 0): 1.73 mₑ along c, 170 at 21° from [110] and 280 at 13° from [1−10], with a harmonic mean of 5.10. Their density-of-states mass, that of one band with both spins which would hold as many carriers as all their valleys do, is 7.97 mₑ. At the edge's own wavevector, the next band of its spin lies 0.65 eV lower. Among the states within 0.1 eV of the edge, that vertical distance falls to about 0.47 eV. The other spin's edge lies about 1.59 eV lower.", "The gap of these bands, 0.49 eV, is well under HSE06's, 2.14, so their edges may be other states than the real ones, or have other shapes.", "The real crystal may be a metal, without these band edges.", "The remaining notes are on the crystal's structure and ground state.", "The magnetic order is undecided, since the lowest states are too close to rank with confidence.", "The gap depends on the order: in r²SCAN+rVV10 and on the same k-points, another state, with opposed spins and no net moment, has a gap that is 0.08 eV wider."]}, "run_times": {"this_property": ["r²SCAN+rVV10 single point with band energies, 5 runs (33 atoms, 144 k-points, spin-polarised): from 36 s (bands at 122 k-points) to 52 s (bands at 304 k-points) on 16 vCPUs (AMD EPYC), summing to 3.6 min.", "BoltzTraP2, band interpolation and Boltzmann transport (33 atoms, 3 bands, 492 irreducible k-points): 5 s on 4 vCPUs (Intel Xeon).", "Together these used 58 vCPU-minutes."]}}